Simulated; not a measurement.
{"formula": "SiSe2", "space_group": "I4/mcm", "property": "point defect", "of": {"defect": "Se on Si's site"}, "method": {"name": "HSE06 supercell at one k-point, with the atoms held where r²SCAN+rVV10 left them after a search in PBEsol, and corrected for its size", "program": "VASP 6.6.1, with our DFT code for the band gap and the permittivities, and pydefect 0.10.1 for the correction"}, "notes": ["Charges from +2 to −2 were calculated, in a supercell of 48 atoms whose images lie 11.8 Å apart. There, at one mean-value k-point, away from Γ, VASP relaxed 13 defect structures with PBEsol, and then, with r²SCAN+rVV10, the best at each charge that the defect held. A relaxation stops, often at its first step in the second functional, once it is predicted to gain under 4 meV more in the first or 8 meV in the second, and that gain is counted. One that runs out of steps may have up to 50 meV left. The size correction (after Kumagai and Oba) uses a static permittivity of 4.2 to 9.0 by axis.", "Only the nearest neighbours are listed, so longer bonds may be left out.", "The remaining notes are on the crystal's structure and ground state.", "The gap in r²SCAN+rVV10 is typically 20 to 30% too narrow, by our tests."], "caution": "Some of these results are doubtful; see the notes after them.", "structure": {"cell": {"a": 7.822, "c": 5.91}, "sites": [["Si", "4b", 0, 0.5, 0.25], ["Se", "8h", 0.1573, 0.6573, 0]], "relaxed_in": "r²SCAN+rVV10", "starting_structure": "a calculated one from the Materials Project"}, "values": {"host_band_gap_eV": 2.5, "stable_charges": [0, -1, -2], "further_charges_may_be_stable": true, "transition_levels": [{"charges": "0/-1", "above_valence_band_eV": 1.65, "below_conduction_band_eV": 0.85}, {"charges": "-1/-2", "above_valence_band_eV": 2.18, "below_conduction_band_eV": 0.33}]}, "ground_state": {"method": "r²SCAN+rVV10", "program": "our DFT code", "energy_above_hull_meV_per_atom": 30, "magnetic_order": "none"}, "notes_on_the_results": {"notes": ["VASP then ran HSE06 on three of the defect's structures and on the perfect cell, with the atoms held. Those are the states that were stable in r²SCAN or might become so, and the hybrid hasn't tested any other charge. The valence-band top is the perfect cell's highest level, moved by r²SCAN's step from its k-point to the true top, and the gap of 2.5 eV is HSE06's by our DFT code.", "As the Fermi level rises through the gap, the defect's charge goes from 0 to −1, then −2. (0/−1) lies 1.65 eV above the valence-band top and 0.85 eV below the conduction-band bottom. (−1/−2) lies 2.18 eV above the valence-band top and 0.33 eV below the conduction-band bottom. No positive state was found to be stable in the gap.", "Counting from the valence-band top, the study from r²SCAN+rVV10's energies, in the same gap, has (0/−1) at 1.64 eV; (−1/−2) at 2.15 eV.", "At a charge of 0, it has 4 Se at 2.44 to 2.63 Å, where Si had 4 Se at 2.28 Å. At a charge of −1, with one unpaired electron and 88% of the atoms' spin on two Se, it has 3 Se at 2.37 to 2.78 Å, where Si had 4 Se at 2.28 Å (of which 1 Se is now 3.05 Å away), and lies 0.7 Å off the site, and one Se atom has moved 1.0 Å away from the defect's site. At a charge of −2, it has 3 Se at 2.40 to 2.92 Å, where Si had 4 Se at 2.28 Å (of which 1 Se is now 3.75 Å away), and lies 1.1 Å off the site, and 3 Se atoms have moved 0.9 to 1.0 Å off their sites.", "The study in r²SCAN has this doubt. By a count of its electrons it could be a donor, but no run at a positive charge gave a state that is counted. r²SCAN's valence band lies above HSE06's, and may cover a donor level. So any level near that band may be wrong, and a positive charge may be stable.", "HSE06 often makes so wide a gap too narrow, by a few tenths of an eV or, in the widest, by over 2 eV, so levels may lie further from one edge or both than is given, and one just inside the true gap may be missed.", "The remaining notes are on the crystal's structure and ground state.", "The crystal lies 30 meV per atom above another structure of this formula, one built by analogy with a form of SiS₂, in space group P2_1/c, whose strongest bonds, judged by their lengths, form layers."], "on_the_method": {"known_error": "This sort of defect wasn't checked systematically, but donors' levels deeper than 0.1 eV were 0.3 eV from measured ones on average, and anion vacancies' 0.5 eV."}}, "run_times": {"this_property": ["Our DFT code, r²SCAN single point, 2 runs (6 atoms): 5 s (45 k-points) and 7 s (256 k-points) on 4 vCPUs (AMD EPYC).", "Our DFT code, r²SCAN single point with band energies, 3 runs (6 atoms, 45 k-points): from 5 s (bands at 25 k-points) to 10 s (bands at 60 k-points) on 4 vCPUs (AMD EPYC), summing to 22 s.", "Our DFT code, HSE06 single point with band energies (6 atoms, 45 k-points, bands at 3 k-points): 19 s on 16 vCPUs (Intel Xeon).", "Our DFT code, r²SCAN single point with band energies (6 atoms, 5×5×5 k-mesh, bands at 4 k-points): 5 s on 4 vCPUs (Intel Xeon).", "Our DFT code, r²SCAN DFPT Γ-point phonons, permittivity and Born charges with their ground state (6 atoms, 96 k-points, further k-points of its own for the field's response): 21 s on 16 vCPUs (Intel Xeon).", "pydefect, finite-size charge corrections, 14 runs: 2 s each on 4 vCPUs, summing to 28 s.", "Its runs, timed or not, include those on the perfect crystal, and the semilocal search for the defect's structures."]}}